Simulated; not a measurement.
{"formula": "Na2YbCdSb2", "space_group": "Pmc2_1", "property": "infrared spectrum", "method": {"name": "r²SCAN+rVV10, from the harmonic vibrations at Γ and the Born charges, with the response to a field in r²SCAN", "program": "dft", "known_error": "In our tests of r²SCAN on 200 measured infrared and Raman lines of 41 crystals, half of the frequencies were within 1.6% and nine in ten within 7%, soft ones worst, but no intensity was compared with a measurement."}, "notes": ["By symmetry, the optical modes are 6A2, seen in Raman spectra alone; and 11A1 + 5B1 + 11B2, seen in both Raman and infrared spectra.", "Only a few kinds of bond are examined in naming a mode's motion, so it may also stretch others.", "The lines are at their harmonic, transverse frequencies. Stability away from Γ wasn't calculated. Intensities are areas, averaged over directions and for a mole of the formula as it's written. A relative one has the largest as 100, and is null where symmetry forbids the line. Brackets give the direction of the field that is absorbed. Only the main shares of the kinetic energy are given.", "The remaining notes are on the crystal's structure and ground state.", "r²SCAN binds trivalent Yb too weakly, by about 0.6 eV for each Yb atom beyond its usual error, and divalent YbCl₂ by 0.4, in our tests against measurement.", "r²SCAN puts ytterbium's filled 4f states too high, so the real gap may be much wider than r²SCAN's."], "caution": "Some of these results are doubtful; see the notes after them.", "structure": {"cell": {"a": 4.616, "b": 9.124, "c": 7.695}, "sites": [["Na", "2a", 0, 0.1696, 0], ["Na", "2b", 0.5, 0.0773, 0.316], ["Yb", "2a", 0, 0.4441, 0.3753], ["Cd", "2b", 0.5, 0.313, 0.7116], ["Sb", "2a", 0, 0.1573, 0.5961], ["Sb", "2b", 0.5, 0.3811, 0.0911]], "relaxed_in": "r²SCAN+rVV10", "starting_structure": "a calculated one from the Materials Project"}, "values": {"infrared_active_lines": 27, "strongest_line_cm-1": null}, "ground_state": {"method": "r²SCAN+rVV10", "program": "dft", "energy_above_hull_meV_per_atom": 0, "magnetic_order": "none"}, "notes_on_the_results": {"notes": ["In r²SCAN+rVV10 the gap is only 0.09 eV, under our limit of 0.1 eV, below which the response to a field may not be converged. So the spectrum's numbers are only as calculated, and none but the number of lines counts as a value.", "The second strongest line, at 116 cm⁻¹, is 82% as strong as the strongest, so a small error could make them change places.", "The Born charges, as means over directions and each element's atoms, are 1.21 for Na, 1.82 for Yb, 1.71 for Cd and −2.98 for Sb. A line's dipole needn't follow from the mean Born charges, since their principal values run from 0.75 to 1.85 for Na, from 1.02 to 2.45 for Yb, from 1.17 to 2.08 for Cd and from −3.37 to −2.31 for Sb.", "The highest longitudinal wave lies at 208 cm⁻¹.", "Spin–orbit coupling closes the gap in r²SCAN+rVV10, so these values, which leave it out, may be far off.", "The remaining notes are on the crystal's structure and ground state.", "Spin–orbit coupling takes the ground state's density of states at the Fermi level from 0.00 to 3.11 per eV per atom."]}, "run_times": {"this_property": ["r²SCAN+rVV10 finite-difference Γ-point phonons with their ground state (12 atoms, 120 k-points): 48 min on 16 vCPUs (Intel Xeon).", "r²SCAN DFPT permittivity and Born charges with their ground state (12 atoms, 120 k-points, 1,280-point k-mesh for the field's response in a reduced basis): 6.7 min on 16 vCPUs (AMD EPYC).", "r²SCAN DFPT permittivity and Born charges with their ground state (12 atoms, 480 k-points, 3,696-point k-mesh for the field's response in a reduced basis): 30 min on 32 vCPUs (Intel Xeon).", "Together these used 31 vCPU-hours."]}}